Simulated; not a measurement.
{"formula": "TiMoAs", "space_group": "P-62m", "property": "orbital make-up of the electronic states", "method": {"name": "r²SCAN, with Löwdin's projections of the states", "program": "our DFT code", "known_error": "In our tests on 61 crystals, our DFT code and VASP agreed within 0.05 eV on a centre and 1 point on a share nine times in ten, but another choice of orbitals often changes a share by 10 to 60% of itself, and typically moves a centre by 0.1 eV, or by 0.3 for an early metal's d and 0.7 for a metal's p."}, "notes": ["Our DFT code projects the states on free atoms' orbitals, made orthogonal by Löwdin's method, and our own script averages over energy, so counts and shares are approximate.", "A shell's centre is the mean energy of the middle 80% of its filled states, over all its element's atoms, and its marks are the means around their 10% and 90% points. Its count includes its share of the bonds, so a formally empty shell has one too.", "Energies are from the Fermi level, and states are counted down to −17 eV. A shell may have gaps between its marks, so its centre is a mean and needn't be a level. Weight in a distant band can pull a mark far out, and the centre too.", "Densities of states are of both spins, and are converged to about 5%, except beside narrow peaks and in dips. Those at the Fermi level are averaged over about 0.1 eV, so beside a steep edge they take in its tail.", "The rest of the states lies in shells that aren't named, such as most elements' outer s, or in no orbital, as between the atoms. Most metals' empty p shells aren't projected on, so their neighbours' counts and shares take in part of that weight."], "values": {"filled_shells": {"Ti 3d": {"electrons_per_atom": 2.9, "centre_eV": -1.99, "lower_mark_eV": -5.3, "upper_mark_eV": -0.5}, "Mo 4d": {"electrons_per_atom": 5.6, "centre_eV": -2.23, "lower_mark_eV": -5.8, "upper_mark_eV": -0.5}, "As 4s": {"electrons_per_atom": 1.4, "centre_eV": -12.31, "lower_mark_eV": -13.0, "upper_mark_eV": -9.9}, "As 4p": {"electrons_per_atom": 3.6, "centre_eV": -4.63, "lower_mark_eV": -6.2, "upper_mark_eV": -2.1}}, "states_at_the_fermi_level_per_eV_per_atom": 0.35, "mean_states_per_eV_per_atom_in_ranges_from_the_fermi_level": {"−1.5 to 0 eV": 0.8, "−0.3 to 0 eV": 0.48, "0 to 0.3 eV": 0.32, "0 to 1.5 eV": 0.58}, "shares_at_the_fermi_level_percent": {"Mo 4d": 51, "Ti 3d": 37, "As 4p": 7, "As 4s": 1, "the rest": 4}, "states_at_the_fermi_level_per_eV_per_atom_of_its_element": {"Ti 3d": 0.39, "Mo 4d": 0.54, "As 4s": 0.009, "As 4p": 0.072}}, "structure": {"cell": {"a": 6.92, "c": 3.361}, "sites": [["Ti", "3f", 0.4005, 0, 0], ["Mo", "3g", 0.7384, 0, 0.5], ["As", "1a", 0, 0, 0], ["As", "2d", "1/3", "2/3", 0.5]], "relaxed_in": "r²SCAN", "starting_structure": "a calculated one from the Alexandria database"}, "ground_state": {"method": "r²SCAN", "program": "our DFT code", "energy_above_hull_meV_per_atom": 39, "magnetic_order": "none"}, "notes_on_the_results": {"notes": ["Within 1.5 eV of the Fermi level the density of states, per eV and atom and averaged over about 0.1 eV, is highest (1.40) at the lower end of that range. Within 1.5 eV of the Fermi level it is lowest (0.12) at +0.40 eV."]}, "run_times": {"this_property": ["Our DFT code, r²SCAN single point with density of states (9 atoms, 396 k-points, 2,420-point k-mesh for the density of states): 19 s on 16 vCPUs (AMD EPYC)."]}}